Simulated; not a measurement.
{"formula": "Mg6Ir7Al16", "space_group": "Fm-3m", "property": "electric field gradients and quadrupole couplings", "method": {"name": "r²SCAN", "program": "dft", "known_error": "These runs use's own PAW data, which differ from the ground state's."}, "notes": ["The gradients are for atoms at rest. Vzz is the tensor's principal value of largest size. A coupling is the size of eQVzz/h, for the isotope's tabulated quadrupole moment Q (Stone, IAEA, INDC(NDS)-0833, 2021). A site's number counts its element's sites in the structure's order.", "Spin–orbit coupling is left out, which can move the gradients at and beside Ir. In our tests it moved some heavy elements' by next to nothing, and Bi's in Bi₂Se₃ by over half."], "caution": "Some of these results are doubtful; see the notes after them.", "values": {"sites": {"Mg": {"Vzz_1e21_V_per_m2": 1.71, "asymmetry": 0.0, "isotope": "25Mg", "quadrupole_coupling_size_MHz": 8.21, "highest_NQR_line_MHz": 2.46}, "Ir1": {"Vzz_1e21_V_per_m2": 0.0}, "Ir2": {"Vzz_1e21_V_per_m2": -20.7, "asymmetry": 0.68, "Vzz_axis": "along ⟨100⟩", "isotope": "191Ir", "quadrupole_coupling_size_MHz": 409, "highest_NQR_line_MHz": 220}, "Al1": {"Vzz_1e21_V_per_m2": -1.04, "asymmetry": 0.0, "isotope": "27Al", "quadrupole_coupling_size_MHz": 3.68, "highest_NQR_line_MHz": 1.1}, "Al2": {"Vzz_1e21_V_per_m2": 3.83, "asymmetry": 0.0, "isotope": "27Al", "quadrupole_coupling_size_MHz": 13.6, "highest_NQR_line_MHz": 4.07}}}, "structure": {"cell": {"a": 12.26}, "sites": [["Mg", "24e", 0.3001, 0, 0], ["Ir", "4a", 0, 0, 0], ["Ir", "24d", 0, 0.25, 0.25], ["Al", "32f", 0.1194, 0.1194, 0.1194], ["Al", "32f", 0.3321, 0.3321, 0.3321]], "relaxed_in": "r²SCAN", "starting_structure": "a guess, made by putting other elements into another crystal's structure, and relaxing or resizing it with learned potentials"}, "ground_state": {"method": "r²SCAN", "program": "dft", "energy_above_hull_meV_per_atom": 0, "magnetic_order": "none"}, "notes_on_the_results": {"notes": ["At Ir2, a coarser mesh of k-points changes the gradient by 6%.", "By Löwdin's projections in the DFT code, Ir2's d orbitals hold 8.31 electrons, and dxy + dx²−y² − (dxz + dyz)/2 − dz² is +0.09, with z along the axis of Vzz. These counts move charge from anions to cations, so they compare only between sites with like neighbours, and to about 0.03 electron. A positive imbalance makes Vzz more positive, but uneven p orbitals, which aren't counted, often outweigh it.", "The gradient at Ir2 is less sure than the known error says.", "At Mg, Al1 and Al2, a coarser mesh of k-points may change the gradient by up to a quarter, or by 0.04 × 10²¹ V/m² where it is small."]}, "run_times": {"this_property": ["r²SCAN single point with electric field gradients (29 atoms, 6×6×6 k-mesh): 52 s on 4 vCPUs (Intel Xeon).", "r²SCAN single point with electric field gradients on a coarser k-mesh as a check (29 atoms, 5×5×5 k-mesh): 40 s on 4 vCPUs (Intel Xeon).", "r²SCAN single point (29 atoms, 6×6×6 k-mesh): 11 s on 16 vCPUs (AMD EPYC).", "Together these used 9.1 vCPU-minutes."]}}